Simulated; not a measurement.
{"formula": "VP2O7", "space_group": "C2/c", "property": "lattice thermal conductivity", "of": {"temperature_K": 300}, "method": {"name": "the phonons' Boltzmann equation with three-phonon, four-phonon and isotope scattering but none by spins, and wave-like tunnelling between branches, on forces from r²SCAN+U", "program": "The DFT code, phono3py 4.13 and FourPhonon 1.3, with our own scripts for the force constants", "known_error": "In our test of r²SCAN near 300 K on 44 crystals that are bonded in three dimensions, it lay typically 13% above single crystals' measured values and 50% above polycrystals', and one in ten was off by a factor of 2. None of those was a metal or a magnet, or held hydrogen."}, "notes": ["The conductivity is a mean over directions, for the perfect lattice as it is at 0 K, whether or not that survives to this temperature.", "The force constants were fitted to the forces in 70 randomly displaced supercells, with Born charges found by perturbation theory with PBEsol+U, on the crystal as relaxed in that, with a U of 2.4 eV on V.", "The forces are those of the antiferromagnetic state that was calculated, at 0 K. Heat that the spins carry is left out, and so is their scattering of phonons. That scattering would lower the lattice's part, above all where the spins are disordered. In our test at 300 K, MnF₂, MnO and MnTe, and NiO and Fe₂O₃ with a U, came out at 0.7 to 1.4 times their measured conductivities, but Cr₂O₃ at 3.4 times.", "The strongest bonds set the cubic forces' share, which says little of a loosely held atom.", "The carriers' medians are weighted by the heat that each mode carries, and that of the free path needn't be the product of the other two. These medians follow whichever modes still carry the heat, so more scattering can raise them.", "Branches are counted from the lowest at each wavevector.", "The phonons' mesh has 330 wavevectors, and a listed mode's share of the heat is that of all its equivalent wavevectors together. The modes nearest Γ also stand for the longer waves that the mesh misses, so their shares, and those of the lowest frequencies, depend on the mesh.", "Tunnelling between branches is in the conductivity, and is left out of the shares of the heat and of the medians.", "The grains' walls are taken to scatter every phonon. The values by axis within one grain have the bulk crystal's tunnelling.", "An element's sites are numbered in the order in which the structure lists them.", "The heat capacity and the diffusivity too are the vibrations' alone.", "Wavevectors q are in the reciprocal axes of the conventional cell.", "The remaining notes are on the crystal's structure and ground state.", "A real form can lie above another if it is made at high pressure or temperature. DFT can also misrank two forms, as r²SCAN puts rutile above anatase, and hcp Co above bcc.", "r²SCAN+U can choose the wrong magnetic order, or give one to a crystal that really has none.", "A U can give moments to a compound with one d electron that really has none, as it does the metal SrVO₃, and VO₂, whose ions really pair."], "caution": "The crystal's structure or ground state is in some doubt; see the notes after the results.", "structure": {"cell": {"a": 15.099, "b": 4.168, "c": 9.561, "beta": 126.42}, "sites": [["V", "4e", 0, 0.2549, 0.25], ["P", "8f", 0.1707, 0.0047, 0.1514], ["O", "4e", 0, 0.6366, 0.25], ["O", "8f", 0.0884, 0.1685, 0.1635], ["O", "8f", 0.1339, 0.1552, 0.4857], ["O", "8f", 0.2362, 0.2463, 0.8073]], "relaxed_in": "r²SCAN+U (U = 1 eV on V)", "starting_structure": "a measured one from the Crystallography Open Database"}, "values": {"conductivity_W_per_m_K": 7.4, "conductivity_by_axis_W_per_m_K": {"a": 7.2, "b": 6.3, "c": 7.5}, "principal_conductivities_W_per_m_K": [6.3, 6.9, 9.0], "isotopically_pure_conductivity_W_per_m_K": 7.4, "conductivity_in_100_nm_grains_W_per_m_K": 5.0, "conductivity_by_axis_within_one_100_nm_grain_W_per_m_K": {"a": 4.7, "b": 4.7, "c": 4.9}, "frequency_below_which_heat_is_carried_in_100_nm_grains_cm-1": {"50%": 93, "90%": 455}, "percent_of_heat_by_the_lowest_three_branches_in_100_nm_grains": 52, "lattice_thermal_diffusivity_mm2_per_s": 3.4, "isochoric_heat_capacity_MJ_per_m3_K": 2.14, "heat_carriers": {"median_free_path_nm": 40, "median_speed_km_per_s": 3.2, "median_lifetime_ps": 11, "percent_of_heat_capacity_that_carries_half_the_heat": 1.2}, "frequency_below_which_heat_is_carried_cm-1": {"50%": 69, "90%": 344}, "percent_of_heat_by_frequency_cm-1": {"0 to 50": 29, "50 to 100": 37, "100 to 150": 12, "150 to 200": 4, "200 to 250": 2, "250 to 300": 2, "300 to 350": 2, "350 to 400": 2, "400 to 450": 1, "450 to 500": 2, "over 500": 5}, "percent_of_heat_by_branch": {"1": 21, "2": 28, "3": 17, "4": 4, "5": 5, "6": 3, "7 to 60": 22}, "modes_that_carry_the_most_heat": [{"branch": 2, "at": "q = (0, 0, 1/5)", "equivalent_wavevectors": 2, "frequency_cm-1": 34, "speed_km_per_s": 3.9, "lifetime_ps": 68, "percent_of_heat": 2.9}, {"branch": 2, "at": "q = (1/3, 1/11, −1/5)", "equivalent_wavevectors": 4, "frequency_cm-1": 42, "speed_km_per_s": 4.0, "lifetime_ps": 34, "percent_of_heat": 2.5}, {"branch": 2, "at": "q = (1/3, 0, −1/5)", "equivalent_wavevectors": 2, "frequency_cm-1": 32, "speed_km_per_s": 3.9, "lifetime_ps": 57, "percent_of_heat": 2.3}, {"branch": 2, "at": "q = (1/3, 1/11, 0)", "equivalent_wavevectors": 4, "frequency_cm-1": 44, "speed_km_per_s": 3.8, "lifetime_ps": 32, "percent_of_heat": 2.2}, {"branch": 2, "at": "q = (0, 1/11, 0)", "equivalent_wavevectors": 2, "frequency_cm-1": 28, "speed_km_per_s": 3.8, "lifetime_ps": 58, "percent_of_heat": 2.0}, {"branch": 2, "at": "q = (0, 1/11, 1/5)", "equivalent_wavevectors": 4, "frequency_cm-1": 45, "speed_km_per_s": 3.9, "lifetime_ps": 28, "percent_of_heat": 2.0}, {"branch": 1, "at": "q = (0, 0, 1/5)", "equivalent_wavevectors": 2, "frequency_cm-1": 32, "speed_km_per_s": 3.7, "lifetime_ps": 51, "percent_of_heat": 1.9}, {"branch": 3, "at": "q = (1/3, 1/11, −1/5)", "equivalent_wavevectors": 4, "frequency_cm-1": 50, "speed_km_per_s": 4.9, "lifetime_ps": 17, "percent_of_heat": 1.9}], "heat_capacity_weighted_anharmonic_linewidth_percent_of_frequency": 1.3, "cubic_forces_at_classical_thermal_displacements_percent_of_harmonic": 13, "four_phonon_percent_of_heat_carrying_phonons_scattering": 9, "tunnelling_percent_of_conductivity": 4}, "ground_state": {"method": "r²SCAN+U", "program": "dft", "energy_above_hull_meV_per_atom": 20, "magnetic_order": "antiferromagnetic", "kind_of_order_is_decided_in_this_method": false}, "notes_on_the_results": {"notes": ["The direction of the lowest principal value lies along b.", "The conductivity would be 10% higher without four-phonon scattering, and 1% lower in the relaxation-time approximation.", "Our own correction for the longest sound waves, which phono3py's mesh samples poorly, gives 15% of the conductivity.", "Tunnelling isn't calculated again for the mean values without four-phonon scattering, with one isotope of each element and in grains, but is held at 0.33 W/(m K).", "By the fitted force constants, the lowest optical mode at Γ is 92 cm⁻¹, with 55% of its kinetic energy on O (21% on O4 and 14% on O3), 25% on V and 20% on P; and the lowest mode of the waves that double the cell, at q = (1, 0, 1/2), is 69 cm⁻¹, moving the atoms mostly along b, with 53% of its kinetic energy on O (20% on O4 and 17% on O3), 31% on P and 17% on V.", "A separate calculation of its harmonic spectrum, by frozen waves, found no imaginary mode at its own wavevectors.", "The remaining notes are on the crystal's structure and ground state.", "The crystal lies 20 meV per atom above another structure of this formula, one from Alexandria in space group P-1.", "The magnetic order is undecided, since the lowest states are too close to rank with confidence.", "The gap depends on the order: in r²SCAN+U and on the same k-points, another state, with a net moment of 1.0 μB per formula unit, has a gap that is 0.15 eV narrower."]}, "run_times": {"this_property": ["Drawing of randomly displaced supercells: 2 s on 4 vCPUs (AMD EPYC).", "r²SCAN+U single point, 74 runs (spin-polarised): from 11 s (60 atoms, 4 k-points) to 61 s (100 atoms, 6 k-points) on 16 vCPUs (AMD EPYC), summing to 35 min.", "PBEsol+U single point, 4 runs (20 atoms, spin-polarised): from 12 s (24 k-points, light settings) to 20 s (40 k-points) on 4 vCPUs (AMD EPYC), summing to 61 s.", "PBEsol+U single point (20 atoms, 160 k-points, spin-polarised): 26 s on 16 vCPUs (AMD EPYC).", "PBEsol+U search for the lowest filling of the orbitals, 2 runs (20 atoms, 16 k-points, spin-polarised, light settings): 11 s each on 4 vCPUs (AMD EPYC).", "PBEsol+U relaxation (20 atoms, 40 k-points, spin-polarised, 7 steps): 16 s on 16 vCPUs (AMD EPYC).", "PBEsol+U single point with band energies, 3 runs (20 atoms, 160 k-points, spin-polarised): from 27 s (bands at 34 k-points) to 33 s (bands at 90 k-points) on 16 vCPUs (AMD EPYC), summing to 89 s.", "PBEsol+U DFPT permittivity and Born charges with their ground state (20 atoms, 81 k-points, 160-point k-mesh for the field's response in a reduced basis, spin-polarised): 4.4 min on 16 vCPUs (AMD EPYC).", "phono3py and FourPhonon, phonon Boltzmann transport with three-phonon scattering and randomly sampled four-phonon processes, after a fit of force constants to given forces (20 atoms, 330 three-phonon q-points): 5.7 min on 16 vCPUs (Intel Xeon).", "Together these used 13 vCPU-hours."]}}